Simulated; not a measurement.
{"formula": "CsCuZrS3", "space_group": "Cmcm", "property": "relaxed structure and ground state", "method": {"name": "revPBE+D3", "program": "dft", "in_general": "The crystal is relaxed with density functional theory in a plane-wave PAW code, using revPBE+D3, with spin. That is revPBE, a GGA functional, with the D3(BJ) correction for dispersion forces. DFT starts from a learned potential's guess (PET-MAD or PET-OMat) where that lies near the starting structure, and from the starting structure too where the guess goes far. A few collinear magnetic orders are tried wherever a moment survives, and the relaxation keeps the starting symmetry unless such an order lowers it. All this is at 0 K, for perfectly ordered crystals, without zero-point energy, spin–orbit coupling or a Hubbard U."}, "values": {"volume_Å3_per_atom": 23.08, "density_g_per_cm3": 4.6, "formation_energy_eV_per_atom": -1.314, "band_gap_eV": 0.61, "least_direct_gap_eV": 0.61, "magnetic_order": "none"}, "structure": {"cell": {"a": 3.719, "b": 15.342, "c": 9.708}, "sites": [["Cs", "4c", 0, 0.2573, 0.25], ["Cu", "4c", 0, 0.5339, 0.25], ["Zr", "4a", 0, 0, 0], ["S", "4c", 0, 0.9431, 0.25], ["S", "8f", 0, 0.3875, 0.5505]], "relaxed_in": "revPBE+D3", "starting_structure": "a calculated one from the Alexandria database", "before_relaxation": {"space_group": "Cmcm", "cell": {"a": 3.808, "b": 15.649, "c": 9.885}, "sites": [["Cs", "4c", 0, 0.2571, 0.25], ["Cu", "4c", 0, 0.532, 0.25], ["Zr", "4a", 0, 0, 0], ["S", "4c", 0, 0.9441, 0.25], ["S", "8f", 0, 0.3905, 0.5526]]}}, "notes_on_the_results": {"notes": ["Relaxed CsCuZrS₃: space group Cmcm, 12 atoms in the primitive cell, 23.08 Å³ per atom, 4.60 g/cm³", "Neighbours: Cs has 8 S (2 at 3.40, 4 at 3.49 and 2 at 3.54 Å). Cu has 4 S (2 at 2.28 and 2 at 2.32 Å) and 4 Zr at 3.10 Å [CuS₄ tetrahedron, angles 106 to 116°]. Zr has 6 S at 2.58 Å and 4 Cu at 3.10 Å [ZrS₆ octahedron]. S1 has 2 Cu at 2.32 Å (106° apart), 2 Zr at 2.58 Å and 2 Cs at 3.40 Å. S2 has 1 Cu at 2.28 Å, 2 Zr at 2.58 Å and 3 Cs (2 at 3.49 and 1 at 3.54 Å). The shortest Cs–Cs distance is 3.72 Å, Cu–Cu 3.72 Å, Zr–Zr 3.72 Å and Cs–Cu 3.90 Å.", "Formation energy: −1.314 eV per atom, from bcc Cs (space group Im-3m), fcc Cu (space group Fm-3m), hcp Zr (space group P6_3/mmc) and orthorhombic S₈ (space group Fddd).", "Magnetism: no moments survive from a start with parallel spins.", "Band gap (revPBE+D3): 0.61 eV, direct, at Γ."]}, "run_times": {"this_calculation": ["The learned potential PET-MAD, first guess at the structure, which DFT may not use (12 atoms): 10 s on 4 vCPUs (Intel Xeon).", "revPBE+D3 single point, 3 runs (12 atoms): from 8 s (144 k-points) to 9 s (160 k-points) on 4 vCPUs (AMD EPYC), summing to 26 s.", "revPBE+D3 relaxation (12 atoms, 81 k-points, 6 steps): 21 s on 4 vCPUs (Intel Xeon).", "revPBE+D3 single point with band energies (12 atoms, 80 k-points, bands at 118 k-points): 7 s on 16 vCPUs (AMD EPYC).", "revPBE+D3 single point with band energies (12 atoms, 80 k-points, bands at 4 k-points): 13 s on 4 vCPUs (Intel Xeon).", "s-dftd3, D3 dispersion energies at several volumes (12 atoms): 1 s on 4 vCPUs (AMD EPYC).", "Together these used 6.6 vCPU-minutes."]}}